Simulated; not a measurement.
{"formula": "Na2YTiS4", "space_group": "P2/m", "property": "magnetic ground state among collinear orders", "method": {"name": "r²SCAN", "program": "dft", "known_error": "On insulators without a U in our tests, it told rightly whether a magnet has a net moment or is an antiferromagnet in 124 of 135, missed measured ordered moments by 0.4 μB on average, and gave an order to 9 of 22 that really have none. Its competing phases and elements may have used any of our builds. Put on one zero, their energies agreed within 0.13 meV per atom in nine of ten, but about one magnetic run in fifty ended in another state."}, "notes": ["The moments are spins alone, and a site's is that within a sphere whose radius is about 0.4 of its atom's shortest bond."], "caution": "Some of these results are doubtful; see the notes after them.", "structure": {"cell": {"a": 6.572, "b": 3.823, "c": 6.959, "beta": 108.43}, "sites": [["Na", "1a", 0, 0, 0], ["Na", "1e", 0.5, 0.5, 0], ["Y", "1f", 0, 0.5, 0.5], ["Ti", "1g", 0.5, 0, 0.5], ["S", "2m", 0.2602, 0, 0.7255], ["S", "2n", 0.2793, 0.5, 0.2855]], "relaxed_in": "r²SCAN", "starting_structure": "a calculated one from the Alexandria database"}, "values": {"magnetic_order": "ferromagnetic", "kind_of_order_is_decided_in_this_method": false, "net_moment_μB_per_formula_unit": 1.0, "magnetisation_T": 0.07, "site_moments_μB": {"Ti": 0.82}, "list_of_orders": [{"order": "parallel spins", "energy_meV_per_magnetic_atom": 0}, {"order": "spins opposed in none of the Ti–Ti pairs at 3.82 Å, none at 6.57 Å and all at 6.96 Å", "energy_meV_per_magnetic_atom": 0.1}, {"order": "spins opposed in none of the Ti–Ti pairs at 3.82 Å, all at 6.57 Å and none at 6.96 Å", "energy_meV_per_magnetic_atom": 2.9}, {"order": "spins opposed in none of the Ti–Ti pairs at 3.82 Å, all at 6.57 Å and all at 6.96 Å", "energy_meV_per_magnetic_atom": 3.1}, {"order": "spins opposed in all of the Ti–Ti pairs at 3.82 Å, all at 6.57 Å and all at 6.96 Å", "energy_meV_per_magnetic_atom": 8.3}]}, "ground_state": {"method": "r²SCAN", "program": "dft", "energy_above_hull_meV_per_atom": 46}, "notes_on_the_results": {"notes": ["By their coarse meshes of k-points, the list's energies can be several meV off.", "The magnetic order is undecided, since the lowest states are too close to rank with confidence. One of them has opposed spins and no net moment, and the values are for another.", "This is the lowest state found from ten collinear starts. The list's distances and energies, per Ti, are from rougher runs with fewer k-points, on the structure relaxed from parallel spins. With the full k-points, and relaxed only where that promised a gain, the best other state lies 0.1 meV per Ti higher. The gap depends on the order: in r²SCAN and on the same k-points, another state, with opposed spins and no net moment, has a gap that is 0.11 eV wider. The list leaves out further states, from +8.4 up.", "Calculated moments can open a gap as narrow as this crystal's in one that is really a metal, as r²SCAN's do in TaSe₂, though a real gap may also be wider."]}}